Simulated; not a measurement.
{"formula": "PbGdAgTe3", "space_group": "P2_1/m", "property": "electric field gradients and quadrupole couplings", "method": {"name": "r²SCAN+rVV10", "program": "dft", "known_error": "In our tests on 74 crystals, none a known magnet or with a U, 83 quadrupole couplings lay typically 10% from the measured ones, but small ones can be far off, and in four salts with nearly degenerate d orbitals Fe's Mössbauer splittings were mostly 1.6 to 3 times too large."}, "notes": ["The gradients are for atoms at rest. Vzz is the tensor's principal value of largest size. A coupling is the size of eQVzz/h, for the isotope's tabulated quadrupole moment Q (Stone, IAEA, INDC(NDS)-0833, 2021). A site's number counts its element's sites in the structure's order.", "Spin–orbit coupling is left out, which can move the gradients at and beside Pb, Gd and Te. In our tests it moved some heavy elements' by next to nothing, and Bi's in Bi₂Se₃ by over half.", "The gradient at Gd is less sure than the known error says: in our tests on three metals, Gd's was 0.4 to 1.6 times the measured one.", "We haven't compared a gradient at Pb with measurement, so the known error doesn't cover it.", "The gradients are those of the magnetic state, whose order, uneven filling of the orbitals or slight distortion can give a site a gradient or an asymmetry that the structure's symmetry forbids. Where it makes a site's atoms differ, the largest is given. An NQR line leaves out the hyperfine field of that order, which would split it.", "The remaining notes are on the crystal's structure and ground state.", "Without spin–orbit coupling, a narrow gap in r²SCAN+rVV10 of a compound of Sb, Te, Hg or Tl can be too wide as well as too narrow.", "With spin–orbit coupling a gap in r²SCAN+rVV10 is usually too narrow, so it needn't be nearer the real one than the gap without.", "r²SCAN+rVV10 can choose the wrong magnetic order, or give one to a crystal that really has none."], "caution": "The crystal's structure or ground state is in some doubt; see the notes after the results.", "structure": {"cell": {"a": 8.869, "b": 4.362, "c": 9.918, "beta": 104.13}, "sites": [["Ag", "2e", 0.0808, 0.25, 0.082], ["Pb", "2e", 0.1947, 0.25, 0.7503], ["Gd", "2e", 0.6779, 0.25, 0.6717], ["Te", "2e", 0.0897, 0.25, 0.3684], ["Te", "2e", 0.5737, 0.25, 0.3455], ["Te", "2e", 0.7397, 0.25, 0.99]], "relaxed_in": "r²SCAN+rVV10", "starting_structure": "a calculated one from the Open Quantum Materials Database"}, "values": {"sites": {"Ag": {"Vzz_1e21_V_per_m2": 0.73, "asymmetry": 0.14}, "Pb": {"Vzz_1e21_V_per_m2": -10.9, "asymmetry": 0.23}, "Gd": {"Vzz_1e21_V_per_m2": -3.45, "asymmetry": 0.64, "Vzz_axis": "at 26° to its shortest bond (to Te)", "isotope": "155Gd", "quadrupole_coupling_size_MHz": 106, "highest_NQR_line_MHz": 56.4}, "Te1": {"Vzz_1e21_V_per_m2": 11.3, "asymmetry": 0.07}, "Te2": {"Vzz_1e21_V_per_m2": -10.6, "asymmetry": 0.3}, "Te3": {"Vzz_1e21_V_per_m2": -13.9, "asymmetry": 0.5}}}, "ground_state": {"method": "r²SCAN+rVV10", "program": "dft", "energy_above_hull_meV_per_atom": 18, "magnetic_order": "antiferromagnetic"}, "notes_on_the_results": {"notes": ["The remaining notes are on the crystal's structure and ground state.", "The crystal's relaxation moved far from the starting structure.", "The ground state's band edges weren't searched for again with spin–orbit coupling, so its gap with that may be too wide."]}, "run_times": {"this_property": ["r²SCAN+rVV10 single point with electric field gradients (24 atoms, 60 k-points, spin-polarised): 79 s on 16 vCPUs (Intel Xeon)."]}}